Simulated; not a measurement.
{"formula": "YB", "space_group": "P4/mmm", "property": "electric field gradients and quadrupole couplings", "method": {"name": "r²SCAN", "program": "dft", "known_error": "These runs use the DFT code's usual PAW data, as the ground state did."}, "notes": ["The gradients are for atoms at rest. Vzz is the tensor's principal value of largest size. A coupling is the size of eQVzz/h, for the isotope's tabulated quadrupole moment Q (Stone, IAEA, INDC(NDS)-0833, 2021). A site's number counts its element's sites in the structure's order.", "The gradients are those of the magnetic state, whose order, uneven filling of the orbitals or slight distortion can give a site a gradient or an asymmetry that the structure's symmetry forbids. Where it makes a site's atoms differ, the largest is given. An NQR line leaves out the hyperfine field of that order, which would split it.", "The remaining notes are on the crystal's structure and ground state.", "r²SCAN can give a metal moments that are too large, or that the real one lacks, and can choose the wrong order."], "caution": "Some of these results are doubtful; see the notes after them.", "values": {"sites": {"Y1": {"Vzz_1e21_V_per_m2": 15.4, "asymmetry": 0.32}, "Y2": {"Vzz_1e21_V_per_m2": 4.62, "asymmetry": 0.76}, "B1": {"Vzz_1e21_V_per_m2": 0.64, "asymmetry": 0.48, "Vzz_axis": "at right angles to c", "isotope": "11B", "quadrupole_coupling_size_MHz": 0.625, "highest_NQR_line_MHz": 0.325}, "B2": {"Vzz_1e21_V_per_m2": 0.59, "asymmetry": 0.78, "Vzz_axis": "at right angles to c", "isotope": "11B", "quadrupole_coupling_size_MHz": 0.579, "highest_NQR_line_MHz": 0.318}}}, "structure": {"cell": {"a": 9.51, "c": 3.273}, "sites": [["Y", "4j", 0.332, 0.332, 0], ["Y", "4m", 0.2932, 0, 0.5], ["B", "4n", 0.0952, 0.5, 0], ["B", "4o", 0.1792, 0.5, 0.5]], "relaxed_in": "r²SCAN", "starting_structure": "a calculated one from the Alexandria database"}, "ground_state": {"method": "r²SCAN", "program": "dft", "energy_above_hull_meV_per_atom": 97, "magnetic_order": "ferromagnetic"}, "notes_on_the_results": {"notes": ["At Y1 and Y2, a coarser mesh of k-points may change the gradient by up to a quarter, or by 0.04 × 10²¹ V/m² where it is small.", "The remaining notes are on the crystal's structure and ground state.", "Another structure of this formula, one from Alexandria in space group Cmcm, lies 79 meV per atom below the crystal."]}, "run_times": {"this_property": ["r²SCAN single point with electric field gradients (16 atoms, 640 k-points, spin-polarised): 7.8 min on 4 vCPUs (Intel Xeon).", "r²SCAN single point with electric field gradients on a coarser k-mesh as a check (16 atoms, 288 k-points, spin-polarised): 3.6 min on 4 vCPUs (Intel Xeon).", "Together these used 46 vCPU-minutes."]}}